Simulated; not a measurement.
{"material": "Ni in Ag", "family": "solutes and stacking faults in silver and gold", "design": {"metal": "Ag", "solute": "Ni"}, "subject": "A solute's effect on the intrinsic stacking fault of an fcc metal", "method": "The DFT code: r²SCAN with PAW at 420 eV and Gaussian smearing of 0.2 eV, extrapolated to none. Periodic stacks of six close-packed layers of four atoms, with and without an intrinsic fault, have their atoms relaxed in a fixed cell, on a mesh of 15×15×5 k-points, or 17×17×6 in Cu. A solute's volume comes from the stress in a cube of 108 atoms, which the learned potential PET-OMat relaxes first. It has 6×6×6 k-points, or 3×3×3 where a solute off centre leaves too little symmetry, which moved three solutes' volumes by 0.3 to 0.8 Å³. Solutes from Ti to Co, Nb to Ru and Ta to Os are given a starting spin. If PET-OMat finds that a rattle lowers any stack with the solute, all four start from its rattled minima. Those stacks, and the ones with spin in Ag or Au, have 11×11×4 k-points, or 13×13×5 in Cu.", "check_against_measurements": {"summary": "Six pure metals' faults were compared with the medians of electron microscopy's values (among them Cockayne 1971, Stobbs 1971, Jenkins 1972, Carter 1977, Mills 1989 and Balk 2001), and the ratio between two of them was about 30% off. Five solutes' slopes were 1.6 mJ/m² off for each at.%, against 2.7 for predicting no change: Sn in Ag (Ruff 1967), and in Cu, where ours were all steeper, Al (Carter 1977 and others), Mn (Phil. Mag. A 56, 161, 1987), Zn (Howie 1961) and Ge (J. Phys. Soc. Japan 18 Suppl. II, 118, 1963), the last two being single alloys of 8 to 10 at.% that we set against other studies' pure Cu. A sixth, Mg in Al (Kritzinger 1967), whose measured change is within its own error, was missed by 36. Those slopes took the pure metal as the zero. After tests in thicker stacks the third layer replaced it, and the same five are then 0.95 mJ/m² off, which is no fresh test. Differences between solutes were tested only within Cu, while nothing checks a solute in Au or the added volume.", "properties": {"slope of the stacking-fault energy": {"bar": "missed, with an error of 1.6 mJ/m² on five solutes in Cu and Ag, which is just at the bar and beats the 2.7 of predicting no change, though counting an imprecise measurement in Al would make both about 15, and the slope's zero has since been changed", "least_change_taken_as_resolved": "2.4 mJ/m² per at.%"}}}, "limits": "All is at 0 K. The solute takes the place of a metal atom and lies at random, so it doesn't gather at the fault, and whether it would dissolve or precipitate isn't tested. Each solute has six images of itself two bond lengths away in its layer, with their spins parallel. The third layer is the slope's zero, which leaves out whatever the solute does from afar, as by swelling the lattice. For six solutes in Cu, five of them picked since their third layer lay far from the pure metal's value, stacks of twelve layers gave slopes within 1.0 mJ/m² of these with their own farthest layer as the zero, and within 2.6 with the pure metal as the zero. All four slopes that were checked in Cu were 0.4 to 1.2 mJ/m² too negative, so the sign of a slope smaller than that is unsure. A solute with spin starts from one state in each cell, and no lower one is sought. In the DFT code, another start lowered the unrelaxed stack with the solute beside the fault by 0.04 to 0.06 eV for Ti in Ag, by 0.02 for V in Au, and by under 0.01 for six other pairs. There 0.01 eV is 0.4 mJ/m² in the slope, so the sign of Ti's in Ag is unsure.", "values": [{"property": "volume that one dissolved atom adds", "value": -7.258, "unit": "Å³"}, {"property": "stacking-fault energy of the pure metal", "value": 18.212, "unit": "mJ/m²"}, {"property": "slope of the stacking-fault energy", "value": 1.784, "unit": "mJ/m² per at.%"}], "report": "Ag is fcc here, with a = 4.105 Å and a bulk modulus of 102 GPa.\nIn the grain, Ni (in place of one Ag, 12 neighbours at 2.84 Å and the next at 4.11) changes the volume by -7.26 Å³, or -42% of one Ag atom's. The learned potential PET-OMat relaxed that cell, and r²SCAN's forces on it were too small to ask for a further step.\nAt 0 K, the intrinsic stacking fault of pure Ag costs 18.2 mJ/m². With Ni as a quarter of the first, second or third layer from the fault, it costs 33.0, 22.3 or 16.5. In so thin a stack the solute's images can shift all three alike, so the third is taken as the zero. A random solution has the first two's differences from it on both sides of the fault, so each at.% changes the fault's energy by +1.78 mJ/m².", "cells": [{"cell": "clean grain", "dft_version": "0.2.0", "k_mesh": [6, 6, 6], "energy_eV": -821225.5032094361, "stress_GPa": [[0.0319, -0.0, 0.0], [-0.0, 0.0319, -0.0], [0.0, -0.0, 0.0319]], "total_site_moment_bohr_magnetons": 0.0, "start_made_by": "the ideal lattice", "start_angstrom": {"symbols": ["Ag", "Ag", "Ag", "Ag", "Ag", "Ag", "Ag", "Ag", "Ag", "Ag", "Ag", "Ag", "Ag", "Ag", "Ag", "Ag", "Ag", "Ag", "Ag", "Ag", "Ag", "Ag", "Ag", "Ag", "Ag", "Ag", "Ag", "Ag", "Ag", "Ag", "Ag", "Ag", "Ag", "Ag", "Ag", "Ag", "Ag", "Ag", "Ag", "Ag", "Ag", "Ag", "Ag", "Ag", "Ag", "Ag", "Ag", "Ag", "Ag", "Ag", "Ag", "Ag", "Ag", "Ag", "Ag", "Ag", "Ag", "Ag", "Ag", "Ag", "Ag", "Ag", "Ag", "Ag", "Ag", "Ag", "Ag", "Ag", "Ag", "Ag", "Ag", "Ag", "Ag", "Ag", "Ag", "Ag", "Ag", "Ag", "Ag", "Ag", "Ag", "Ag", "Ag", "Ag", "Ag", "Ag", "Ag", "Ag", "Ag", "Ag", "Ag", "Ag", "Ag", "Ag", "Ag", "Ag", "Ag", "Ag", "Ag", "Ag", "Ag", "Ag", "Ag", "Ag", "Ag", "Ag", "Ag", "Ag"], "cell": [[12.3144, 0.0, 0.0], [0.0, 12.3144, 0.0], [0.0, 0.0, 12.3144]], "positions": [[0.0, 0.0, 0.0], [0.0, 2.0524, 2.0524], [2.0524, 0.0, 2.0524], [2.0524, 2.0524, 0.0], [0.0, 0.0, 4.1048], [0.0, 2.0524, 6.1572], [2.0524, 0.0, 6.1572], [2.0524, 2.0524, 4.1048], [0.0, 0.0, 8.2096], [0.0, 2.0524, 10.262], [2.0524, 0.0, 10.262], [2.0524, 2.0524, 8.2096], [0.0, 4.1048, 0.0], [0.0, 6.1572, 2.0524], [2.0524, 4.1048, 2.0524], [2.0524, 6.1572, 0.0], [0.0, 4.1048, 4.1048], [0.0, 6.1572, 6.1572], [2.0524, 4.1048, 6.1572], [2.0524, 6.1572, 4.1048], [0.0, 4.1048, 8.2096], [0.0, 6.1572, 10.262], [2.0524, 4.1048, 10.262], [2.0524, 6.1572, 8.2096], [0.0, 8.2096, 0.0], [0.0, 10.262, 2.0524], [2.0524, 8.2096, 2.0524], [2.0524, 10.262, 0.0], [0.0, 8.2096, 4.1048], [0.0, 10.262, 6.1572], [2.0524, 8.2096, 6.1572], [2.0524, 10.262, 4.1048], [0.0, 8.2096, 8.2096], [0.0, 10.262, 10.262], [2.0524, 8.2096, 10.262], [2.0524, 10.262, 8.2096], [4.1048, 0.0, 0.0], [4.1048, 2.0524, 2.0524], [6.1572, 0.0, 2.0524], [6.1572, 2.0524, 0.0], [4.1048, 0.0, 4.1048], [4.1048, 2.0524, 6.1572], [6.1572, 0.0, 6.1572], [6.1572, 2.0524, 4.1048], [4.1048, 0.0, 8.2096], [4.1048, 2.0524, 10.262], [6.1572, 0.0, 10.262], [6.1572, 2.0524, 8.2096], [4.1048, 4.1048, 0.0], [4.1048, 6.1572, 2.0524], [6.1572, 4.1048, 2.0524], [6.1572, 6.1572, 0.0], [4.1048, 4.1048, 4.1048], [4.1048, 6.1572, 6.1572], [6.1572, 4.1048, 6.1572], [6.1572, 6.1572, 4.1048], [4.1048, 4.1048, 8.2096], [4.1048, 6.1572, 10.262], [6.1572, 4.1048, 10.262], [6.1572, 6.1572, 8.2096], [4.1048, 8.2096, 0.0], [4.1048, 10.262, 2.0524], [6.1572, 8.2096, 2.0524], [6.1572, 10.262, 0.0], [4.1048, 8.2096, 4.1048], [4.1048, 10.262, 6.1572], [6.1572, 8.2096, 6.1572], [6.1572, 10.262, 4.1048], [4.1048, 8.2096, 8.2096], [4.1048, 10.262, 10.262], [6.1572, 8.2096, 10.262], [6.1572, 10.262, 8.2096], [8.2096, 0.0, 0.0], [8.2096, 2.0524, 2.0524], [10.262, 0.0, 2.0524], [10.262, 2.0524, 0.0], [8.2096, 0.0, 4.1048], [8.2096, 2.0524, 6.1572], [10.262, 0.0, 6.1572], [10.262, 2.0524, 4.1048], [8.2096, 0.0, 8.2096], [8.2096, 2.0524, 10.262], [10.262, 0.0, 10.262], [10.262, 2.0524, 8.2096], [8.2096, 4.1048, 0.0], [8.2096, 6.1572, 2.0524], [10.262, 4.1048, 2.0524], [10.262, 6.1572, 0.0], [8.2096, 4.1048, 4.1048], [8.2096, 6.1572, 6.1572], [10.262, 4.1048, 6.1572], [10.262, 6.1572, 4.1048], [8.2096, 4.1048, 8.2096], [8.2096, 6.1572, 10.262], [10.262, 4.1048, 10.262], [10.262, 6.1572, 8.2096], [8.2096, 8.2096, 0.0], [8.2096, 10.262, 2.0524], [10.262, 8.2096, 2.0524], [10.262, 10.262, 0.0], [8.2096, 8.2096, 4.1048], [8.2096, 10.262, 6.1572], [10.262, 8.2096, 6.1572], [10.262, 10.262, 4.1048], [8.2096, 8.2096, 8.2096], [8.2096, 10.262, 10.262], [10.262, 8.2096, 10.262], [10.262, 10.262, 8.2096]]}, "relaxed_by_dft_angstrom": {"symbols": ["Ag", "Ag", "Ag", "Ag", "Ag", "Ag", "Ag", "Ag", "Ag", "Ag", "Ag", "Ag", "Ag", "Ag", "Ag", "Ag", "Ag", "Ag", "Ag", "Ag", "Ag", "Ag", "Ag", "Ag", "Ag", "Ag", "Ag", "Ag", "Ag", "Ag", "Ag", "Ag", "Ag", "Ag", "Ag", "Ag", "Ag", "Ag", "Ag", "Ag", "Ag", "Ag", "Ag", "Ag", "Ag", "Ag", "Ag", "Ag", "Ag", "Ag", "Ag", "Ag", "Ag", "Ag", "Ag", "Ag", "Ag", "Ag", "Ag", "Ag", "Ag", "Ag", "Ag", "Ag", "Ag", "Ag", "Ag", "Ag", "Ag", "Ag", "Ag", "Ag", "Ag", "Ag", "Ag", "Ag", "Ag", "Ag", "Ag", "Ag", "Ag", "Ag", "Ag", "Ag", "Ag", "Ag", "Ag", "Ag", "Ag", "Ag", "Ag", "Ag", "Ag", "Ag", "Ag", "Ag", "Ag", "Ag", "Ag", "Ag", "Ag", "Ag", "Ag", "Ag", "Ag", "Ag", "Ag", "Ag"], "cell": [[12.3144, 0.0, 0.0], [0.0, 12.3144, 0.0], [0.0, 0.0, 12.3144]], "positions": [[0.0, 0.0, 0.0], [0.0, 2.0524, 2.0524], [2.0524, 0.0, 2.0524], [2.0524, 2.0524, 0.0], [0.0, 0.0, 4.1048], [0.0, 2.0524, 6.1572], [2.0524, 0.0, 6.1572], [2.0524, 2.0524, 4.1048], [0.0, 0.0, 8.2096], [0.0, 2.0524, 10.262], [2.0524, 0.0, 10.262], [2.0524, 2.0524, 8.2096], [0.0, 4.1048, 0.0], [0.0, 6.1572, 2.0524], [2.0524, 4.1048, 2.0524], [2.0524, 6.1572, 0.0], [0.0, 4.1048, 4.1048], [0.0, 6.1572, 6.1572], [2.0524, 4.1048, 6.1572], [2.0524, 6.1572, 4.1048], [0.0, 4.1048, 8.2096], [0.0, 6.1572, 10.262], [2.0524, 4.1048, 10.262], [2.0524, 6.1572, 8.2096], [0.0, 8.2096, 0.0], [0.0, 10.262, 2.0524], [2.0524, 8.2096, 2.0524], [2.0524, 10.262, 0.0], [0.0, 8.2096, 4.1048], [0.0, 10.262, 6.1572], [2.0524, 8.2096, 6.1572], [2.0524, 10.262, 4.1048], [0.0, 8.2096, 8.2096], [0.0, 10.262, 10.262], [2.0524, 8.2096, 10.262], [2.0524, 10.262, 8.2096], [4.1048, 0.0, 0.0], [4.1048, 2.0524, 2.0524], [6.1572, 0.0, 2.0524], [6.1572, 2.0524, 0.0], [4.1048, 0.0, 4.1048], [4.1048, 2.0524, 6.1572], [6.1572, 0.0, 6.1572], [6.1572, 2.0524, 4.1048], [4.1048, 0.0, 8.2096], [4.1048, 2.0524, 10.262], [6.1572, 0.0, 10.262], [6.1572, 2.0524, 8.2096], [4.1048, 4.1048, 0.0], [4.1048, 6.1572, 2.0524], [6.1572, 4.1048, 2.0524], [6.1572, 6.1572, 0.0], [4.1048, 4.1048, 4.1048], [4.1048, 6.1572, 6.1572], [6.1572, 4.1048, 6.1572], [6.1572, 6.1572, 4.1048], [4.1048, 4.1048, 8.2096], [4.1048, 6.1572, 10.262], [6.1572, 4.1048, 10.262], [6.1572, 6.1572, 8.2096], [4.1048, 8.2096, 0.0], [4.1048, 10.262, 2.0524], [6.1572, 8.2096, 2.0524], [6.1572, 10.262, 0.0], [4.1048, 8.2096, 4.1048], [4.1048, 10.262, 6.1572], [6.1572, 8.2096, 6.1572], [6.1572, 10.262, 4.1048], [4.1048, 8.2096, 8.2096], [4.1048, 10.262, 10.262], [6.1572, 8.2096, 10.262], [6.1572, 10.262, 8.2096], [8.2096, 0.0, 0.0], [8.2096, 2.0524, 2.0524], [10.262, 0.0, 2.0524], [10.262, 2.0524, 0.0], [8.2096, 0.0, 4.1048], [8.2096, 2.0524, 6.1572], [10.262, 0.0, 6.1572], [10.262, 2.0524, 4.1048], [8.2096, 0.0, 8.2096], [8.2096, 2.0524, 10.262], [10.262, 0.0, 10.262], [10.262, 2.0524, 8.2096], [8.2096, 4.1048, 0.0], [8.2096, 6.1572, 2.0524], [10.262, 4.1048, 2.0524], [10.262, 6.1572, 0.0], [8.2096, 4.1048, 4.1048], [8.2096, 6.1572, 6.1572], [10.262, 4.1048, 6.1572], [10.262, 6.1572, 4.1048], [8.2096, 4.1048, 8.2096], [8.2096, 6.1572, 10.262], [10.262, 4.1048, 10.262], [10.262, 6.1572, 8.2096], [8.2096, 8.2096, 0.0], [8.2096, 10.262, 2.0524], [10.262, 8.2096, 2.0524], [10.262, 10.262, 0.0], [8.2096, 8.2096, 4.1048], [8.2096, 10.262, 6.1572], [10.262, 8.2096, 6.1572], [10.262, 10.262, 4.1048], [8.2096, 8.2096, 8.2096], [8.2096, 10.262, 10.262], [10.262, 8.2096, 10.262], [10.262, 10.262, 8.2096]]}}, {"cell": "grain with one Ni", "site": "in place of one Ag, 12 neighbours at 2.84 Å and the next at 4.11", "energy_from_the_grain_eV": 0.0, "k_mesh": [6, 6, 6], "energy_eV": -819465.944724142, "stress_GPa": [[0.4291, -0.0, -0.0], [-0.0, 0.4291, -0.0], [-0.0, -0.0, 0.4291]], "total_site_moment_bohr_magnetons": 0.0, "start_made_by": "relaxation in the learned potential PET-OMat", "start_angstrom": {"symbols": ["Ni", "Ag", "Ag", "Ag", "Ag", "Ag", "Ag", "Ag", "Ag", "Ag", "Ag", "Ag", "Ag", "Ag", "Ag", "Ag", "Ag", "Ag", "Ag", "Ag", "Ag", "Ag", "Ag", "Ag", "Ag", "Ag", "Ag", "Ag", "Ag", "Ag", "Ag", "Ag", "Ag", "Ag", "Ag", "Ag", "Ag", "Ag", "Ag", "Ag", "Ag", "Ag", "Ag", "Ag", "Ag", "Ag", "Ag", "Ag", "Ag", "Ag", "Ag", "Ag", "Ag", "Ag", "Ag", "Ag", "Ag", "Ag", "Ag", "Ag", "Ag", "Ag", "Ag", "Ag", "Ag", "Ag", "Ag", "Ag", "Ag", "Ag", "Ag", "Ag", "Ag", "Ag", "Ag", "Ag", "Ag", "Ag", "Ag", "Ag", "Ag", "Ag", "Ag", "Ag", "Ag", "Ag", "Ag", "Ag", "Ag", "Ag", "Ag", "Ag", "Ag", "Ag", "Ag", "Ag", "Ag", "Ag", "Ag", "Ag", "Ag", "Ag", "Ag", "Ag", "Ag", "Ag", "Ag", "Ag"], "cell": [[12.3144, 0.0, 0.0], [0.0, 12.3144, 0.0], [0.0, 0.0, 12.3144]], "positions": [[0.001141, 0.002503, 0.005775], [0.001141, 2.013898, 2.01717], [2.012536, 0.002503, 2.01717], [2.012536, 2.013898, 0.005775], [0.001141, 0.002503, 4.113781], [0.001141, 2.054846, 6.162975], [2.053484, 0.002503, 6.162975], [2.046923, 2.048284, 4.100721], [0.001141, 0.002503, 8.212169], [0.001141, 2.013898, 10.30878], [2.012536, 0.002503, 10.30878], [2.046923, 2.048284, 8.225229], [0.001141, 4.110509, 0.005775], [0.001141, 6.159703, 2.058118], [2.046923, 4.097449, 2.051556], [2.053484, 6.159703, 0.005775], [0.001141, 4.095074, 4.098346], [0.001141, 6.159703, 6.162975], [2.050019, 4.104113, 6.162975], [2.050019, 6.159703, 4.107385], [0.001141, 4.095074, 8.227604], [0.001141, 6.159703, 10.267832], [2.046923, 4.097449, 10.274394], [2.050019, 6.159703, 8.218566], [0.001141, 8.208897, 0.005775], [0.001141, 10.305508, 2.01717], [2.046923, 8.221957, 2.051556], [2.012536, 10.305508, 0.005775], [0.001141, 8.224332, 4.098346], [0.001141, 10.26456, 6.162975], [2.050019, 8.215293, 6.162975], [2.046923, 10.271122, 4.100721], [0.001141, 8.224332, 8.227604], [0.001141, 10.305508, 10.30878], [2.046923, 8.221957, 10.274394], [2.046923, 10.271122, 8.225229], [4.109147, 0.002503, 0.005775], [4.096087, 2.048284, 2.051556], [6.158341, 0.002503, 2.058118], [6.158341, 2.054846, 0.005775], [4.093712, 0.002503, 4.098346], [4.102751, 2.051381, 6.162975], [6.158341, 0.002503, 6.162975], [6.158341, 2.051381, 4.107385], [4.093712, 0.002503, 8.227604], [4.096087, 2.048284, 10.274394], [6.158341, 0.002503, 10.267832], [6.158341, 2.051381, 8.218566], [4.093712, 4.095074, 0.005775], [4.102751, 6.159703, 2.054653], [6.158341, 4.104113, 2.054653], [6.158341, 6.159703, 0.005775], [4.102391, 4.103753, 4.107025], [4.103524, 6.159703, 6.162975], [6.158341, 4.104885, 6.162975], [6.158341, 6.159703, 4.108158], [4.102391, 4.103753, 8.218925], [4.102751, 6.159703, 10.271298], [6.158341, 4.104113, 10.271298], [6.158341, 6.159703, 8.217793], [4.093712, 8.224332, 0.005775], [4.096087, 10.271122, 2.051556], [6.158341, 8.215293, 2.054653], [6.158341, 10.26456, 0.005775], [4.102391, 8.215653, 4.107025], [4.102751, 10.268026, 6.162975], [6.158341, 8.214521, 6.162975], [6.158341, 10.268026, 4.107385], [4.102391, 8.215653, 8.218925], [4.096087, 10.271122, 10.274394], [6.158341, 8.215293, 10.271298], [6.158341, 10.268026, 8.218566], [8.207536, 0.002503, 0.005775], [8.220595, 2.048284, 2.051556], [10.304147, 0.002503, 2.01717], [10.304147, 2.013898, 0.005775], [8.22297, 0.002503, 4.098346], [8.213932, 2.051381, 6.162975], [10.263199, 0.002503, 6.162975], [10.26976, 2.048284, 4.100721], [8.22297, 0.002503, 8.227604], [8.220595, 2.048284, 10.274394], [10.304147, 0.002503, 10.30878], [10.26976, 2.048284, 8.225229], [8.22297, 4.095074, 0.005775], [8.213932, 6.159703, 2.054653], [10.26976, 4.097449, 2.051556], [10.263199, 6.159703, 0.005775], [8.214291, 4.103753, 4.107025], [8.213159, 6.159703, 6.162975], [10.266664, 4.104113, 6.162975], [10.266664, 6.159703, 4.107385], [8.214291, 4.103753, 8.218925], [8.213932, 6.159703, 10.271298], [10.26976, 4.097449, 10.274394], [10.266664, 6.159703, 8.218566], [8.22297, 8.224332, 0.005775], [8.220595, 10.271122, 2.051556], [10.26976, 8.221957, 2.051556], [10.304147, 10.305508, 0.005775], [8.214291, 8.215653, 4.107025], [8.213932, 10.268026, 6.162975], [10.266664, 8.215293, 6.162975], [10.26976, 10.271122, 4.100721], [8.214291, 8.215653, 8.218925], [8.220595, 10.271122, 10.274394], [10.26976, 8.221957, 10.274394], [10.26976, 10.271122, 8.225229]]}, "relaxed_by_dft_angstrom": {"symbols": ["Ni", "Ag", "Ag", "Ag", "Ag", "Ag", "Ag", "Ag", "Ag", "Ag", "Ag", "Ag", "Ag", "Ag", "Ag", "Ag", "Ag", "Ag", "Ag", "Ag", "Ag", "Ag", "Ag", "Ag", "Ag", "Ag", "Ag", "Ag", "Ag", "Ag", "Ag", "Ag", "Ag", "Ag", "Ag", "Ag", "Ag", "Ag", "Ag", "Ag", "Ag", "Ag", "Ag", "Ag", "Ag", "Ag", "Ag", "Ag", "Ag", "Ag", "Ag", "Ag", "Ag", "Ag", "Ag", "Ag", "Ag", "Ag", "Ag", "Ag", "Ag", "Ag", "Ag", "Ag", "Ag", "Ag", "Ag", "Ag", "Ag", "Ag", "Ag", "Ag", "Ag", "Ag", "Ag", "Ag", "Ag", "Ag", "Ag", "Ag", "Ag", "Ag", "Ag", "Ag", "Ag", "Ag", "Ag", "Ag", "Ag", "Ag", "Ag", "Ag", "Ag", "Ag", "Ag", "Ag", "Ag", "Ag", "Ag", "Ag", "Ag", "Ag", "Ag", "Ag", "Ag", "Ag", "Ag", "Ag"], "cell": [[12.3144, 0.0, 0.0], [0.0, 12.3144, 0.0], [0.0, 0.0, 12.3144]], "positions": [[0.001141, 0.002503, 0.005775], [0.001141, 2.013898, 2.01717], [2.012536, 0.002503, 2.01717], [2.012536, 2.013898, 0.005775], [0.001141, 0.002503, 4.113781], [0.001141, 2.054846, 6.162975], [2.053484, 0.002503, 6.162975], [2.046922, 2.048284, 4.100721], [0.001141, 0.002503, 8.212169], [0.001141, 2.013898, 10.30878], [2.012536, 0.002503, 10.30878], [2.046922, 2.048284, 8.225229], [0.001141, 4.110509, 0.005775], [0.001141, 6.159703, 2.058118], [2.046922, 4.097449, 2.051556], [2.053484, 6.159703, 0.005775], [0.001141, 4.095074, 4.098346], [0.001141, 6.159703, 6.162975], [2.050019, 4.104113, 6.162975], [2.050019, 6.159703, 4.107385], [0.001141, 4.095074, 8.227604], [0.001141, 6.159703, 10.267832], [2.046922, 4.097449, 10.274394], [2.050019, 6.159703, 8.218565], [0.001141, 8.208897, 0.005775], [0.001141, 10.305508, 2.01717], [2.046922, 8.221957, 2.051556], [2.012536, 10.305508, 0.005775], [0.001141, 8.224332, 4.098346], [0.001141, 10.26456, 6.162975], [2.050019, 8.215293, 6.162975], [2.046922, 10.271122, 4.100721], [0.001141, 8.224332, 8.227604], [0.001141, 10.305508, 10.30878], [2.046922, 8.221957, 10.274394], [2.046922, 10.271122, 8.225229], [4.109147, 0.002503, 0.005775], [4.096087, 2.048284, 2.051556], [6.158341, 0.002503, 2.058118], [6.158341, 2.054846, 0.005775], [4.093712, 0.002503, 4.098346], [4.102751, 2.051381, 6.162975], [6.158341, 0.002503, 6.162975], [6.158341, 2.051381, 4.107385], [4.093712, 0.002503, 8.227604], [4.096087, 2.048284, 10.274394], [6.158341, 0.002503, 10.267832], [6.158341, 2.051381, 8.218565], [4.093712, 4.095074, 0.005775], [4.102751, 6.159703, 2.054653], [6.158341, 4.104113, 2.054653], [6.158341, 6.159703, 0.005775], [4.102391, 4.103753, 4.107025], [4.103524, 6.159703, 6.162975], [6.158341, 4.104885, 6.162975], [6.158341, 6.159703, 4.108157], [4.102391, 4.103753, 8.218925], [4.102751, 6.159703, 10.271298], [6.158341, 4.104113, 10.271298], [6.158341, 6.159703, 8.217793], [4.093712, 8.224332, 0.005775], [4.096087, 10.271122, 2.051556], [6.158341, 8.215293, 2.054653], [6.158341, 10.26456, 0.005775], [4.102391, 8.215653, 4.107025], [4.102751, 10.268026, 6.162975], [6.158341, 8.214521, 6.162975], [6.158341, 10.268026, 4.107385], [4.102391, 8.215653, 8.218925], [4.096087, 10.271122, 10.274394], [6.158341, 8.215293, 10.271298], [6.158341, 10.268026, 8.218565], [8.207535, 0.002503, 0.005775], [8.220595, 2.048284, 2.051556], [10.304146, 0.002503, 2.01717], [10.304146, 2.013898, 0.005775], [8.22297, 0.002503, 4.098346], [8.213932, 2.051381, 6.162975], [10.263198, 0.002503, 6.162975], [10.26976, 2.048284, 4.100721], [8.22297, 0.002503, 8.227604], [8.220595, 2.048284, 10.274394], [10.304146, 0.002503, 10.30878], [10.26976, 2.048284, 8.225229], [8.22297, 4.095074, 0.005775], [8.213932, 6.159703, 2.054653], [10.26976, 4.097449, 2.051556], [10.263198, 6.159703, 0.005775], [8.214291, 4.103753, 4.107025], [8.213159, 6.159703, 6.162975], [10.266664, 4.104113, 6.162975], [10.266664, 6.159703, 4.107385], [8.214291, 4.103753, 8.218925], [8.213932, 6.159703, 10.271298], [10.26976, 4.097449, 10.274394], [10.266664, 6.159703, 8.218565], [8.22297, 8.224332, 0.005775], [8.220595, 10.271122, 2.051556], [10.26976, 8.221957, 2.051556], [10.304146, 10.305508, 0.005775], [8.214291, 8.215653, 4.107025], [8.213932, 10.268026, 6.162975], [10.266664, 8.215293, 6.162975], [10.26976, 10.271122, 4.100721], [8.214291, 8.215653, 8.218925], [8.220595, 10.271122, 10.274394], [10.26976, 8.221957, 10.274394], [10.26976, 10.271122, 8.225229]]}}, {"cell": "close-packed stack, pure, with no fault", "dft_version": "0.2.0", "k_mesh": [15, 15, 5], "energy_eV": -182494.56517566176, "stress_GPa": [[0.1023, 0.0, 0.0], [0.0, 0.1023, 0.0], [0.0, 0.0, -0.0302]], "total_site_moment_bohr_magnetons": 0.0, "start_made_by": "the ideal lattice", "start_angstrom": {"symbols": ["Ag", "Ag", "Ag", "Ag", "Ag", "Ag", "Ag", "Ag", "Ag", "Ag", "Ag", "Ag", "Ag", "Ag", "Ag", "Ag", "Ag", "Ag", "Ag", "Ag", "Ag", "Ag", "Ag", "Ag"], "cell": [[5.805347, -0.0, 0.0], [2.902673, 5.027578, 0.0], [0.0, 0.0, 14.220137]], "positions": [[0.0, 0.0, 0.0], [1.451337, 2.513789, 0.0], [2.902673, -0.0, 0.0], [4.35401, 2.513789, 0.0], [1.451337, 0.83793, 2.370023], [2.902673, 3.351718, 2.370023], [4.35401, 0.83793, 2.370023], [5.805347, 3.351718, 2.370023], [2.902673, 1.675859, 4.740046], [4.35401, 4.189648, 4.740046], [5.805347, 1.675859, 4.740046], [7.256683, 4.189648, 4.740046], [4.35401, 2.513789, 7.110069], [2.902673, 0.0, 7.110069], [1.451337, 2.513789, 7.110069], [-0.0, 0.0, 7.110069], [5.805347, 3.351718, 9.480091], [4.35401, 0.83793, 9.480091], [2.902673, 3.351718, 9.480091], [1.451337, 0.83793, 9.480091], [7.256683, 4.189648, 11.850114], [5.805347, 1.675859, 11.850114], [4.35401, 4.189648, 11.850114], [2.902673, 1.675859, 11.850114]]}, "relaxed_by_dft_angstrom": {"symbols": ["Ag", "Ag", "Ag", "Ag", "Ag", "Ag", "Ag", "Ag", "Ag", "Ag", "Ag", "Ag", "Ag", "Ag", "Ag", "Ag", "Ag", "Ag", "Ag", "Ag", "Ag", "Ag", "Ag", "Ag"], "cell": [[5.805347, 0.0, 0.0], [2.902673, 5.027578, 0.0], [0.0, 0.0, 14.220137]], "positions": [[-0.0, -0.0, 0.0], [1.451336, 2.513789, 0.0], [2.902674, -0.0, 0.0], [4.35401, 2.513789, 0.0], [1.451337, 0.837929, 2.370023], [2.902673, 3.351718, 2.370023], [4.35401, 0.837929, 2.370023], [5.805347, 3.351718, 2.370023], [2.902673, 1.675859, 4.740046], [4.35401, 4.189648, 4.740046], [5.805347, 1.675859, 4.740046], [7.256683, 4.189648, 4.740046], [4.35401, 2.513789, 7.110069], [2.902674, -0.0, 7.110069], [1.451336, 2.513789, 7.110069], [-0.0, -0.0, 7.110069], [5.805347, 3.351718, 9.480091], [4.35401, 0.837929, 9.480091], [2.902673, 3.351718, 9.480091], [1.451337, 0.837929, 9.480091], [7.256683, 4.189648, 11.850114], [5.805347, 1.675859, 11.850114], [4.35401, 4.189648, 11.850114], [2.902673, 1.675859, 11.850114]]}}, {"cell": "close-packed stack, pure, with a fault", "dft_version": "0.2.0", "k_mesh": [15, 15, 5], "energy_eV": -182494.53199913597, "stress_GPa": [[0.1084, -0.0008, 0.0215], [-0.0008, 0.1075, -0.0124], [0.0215, -0.0124, -0.2204]], "total_site_moment_bohr_magnetons": 0.0, "start_made_by": "the ideal lattice", "start_angstrom": {"symbols": ["Ag", "Ag", "Ag", "Ag", "Ag", "Ag", "Ag", "Ag", "Ag", "Ag", "Ag", "Ag", "Ag", "Ag", "Ag", "Ag", "Ag", "Ag", "Ag", "Ag", "Ag", "Ag", "Ag", "Ag"], "cell": [[5.805347, -0.0, 0.0], [2.902673, 5.027578, 0.0], [-1.451337, 0.83793, 14.220137]], "positions": [[0.0, 0.0, 0.0], [1.451337, 2.513789, 0.0], [2.902673, -0.0, 0.0], [4.35401, 2.513789, 0.0], [1.451337, 0.83793, 2.370023], [2.902673, 3.351718, 2.370023], [4.35401, 0.83793, 2.370023], [5.805347, 3.351718, 2.370023], [2.902673, 1.675859, 4.740046], [4.35401, 4.189648, 4.740046], [5.805347, 1.675859, 4.740046], [7.256683, 4.189648, 4.740046], [4.35401, 2.513789, 7.110069], [5.805347, 5.027578, 7.110069], [1.451337, 2.513789, 7.110069], [2.902673, 5.027578, 7.110069], [5.805347, 3.351718, 9.480091], [4.35401, 0.83793, 9.480091], [2.902673, 3.351718, 9.480091], [1.451337, 0.83793, 9.480091], [1.451337, 4.189648, 11.850114], [0.0, 1.675859, 11.850114], [4.35401, 4.189648, 11.850114], [2.902673, 1.675859, 11.850114]]}, "relaxed_by_dft_angstrom": {"symbols": ["Ag", "Ag", "Ag", "Ag", "Ag", "Ag", "Ag", "Ag", "Ag", "Ag", "Ag", "Ag", "Ag", "Ag", "Ag", "Ag", "Ag", "Ag", "Ag", "Ag", "Ag", "Ag", "Ag", "Ag"], "cell": [[5.805347, 0.0, 0.0], [2.902673, 5.027578, 0.0], [-1.451337, 0.83793, 14.220137]], "positions": [[-0.00011, 6.3e-05, 0.003446], [1.451227, 2.513852, 0.003446], [2.902564, 6.3e-05, 0.003446], [4.3539, 2.513852, 0.003446], [1.451288, 0.837958, 2.375123], [2.902624, 3.351747, 2.375123], [4.353961, 0.837958, 2.375123], [5.805298, 3.351747, 2.375123], [2.902654, 1.67587, 4.741737], [4.353991, 4.189659, 4.741737], [5.805328, 1.67587, 4.741737], [7.256664, 4.189659, 4.741737], [4.354029, 2.513778, 7.108378], [5.805366, 5.027567, 7.108378], [1.451356, 2.513778, 7.108378], [2.902692, 5.027567, 7.108378], [5.805396, 3.35169, 9.474992], [4.354059, 0.837901, 9.474992], [2.902722, 3.35169, 9.474992], [1.451386, 0.837901, 9.474992], [1.451446, 4.189585, 11.846668], [0.00011, 1.675796, 11.846668], [4.35412, 4.189585, 11.846668], [2.902783, 1.675796, 11.846668]]}}, {"cell": "close-packed stack, one Ni, with no fault", "k_mesh": [15, 15, 5], "energy_eV": -180734.9996825587, "stress_GPa": [[-0.0215, 0.0, -0.0], [0.0, -0.0215, 0.0], [-0.0, 0.0, 0.1301]], "total_site_moment_bohr_magnetons": 0.0, "start_made_by": "the ideal lattice", "start_angstrom": {"symbols": ["Ni", "Ag", "Ag", "Ag", "Ag", "Ag", "Ag", "Ag", "Ag", "Ag", "Ag", "Ag", "Ag", "Ag", "Ag", "Ag", "Ag", "Ag", "Ag", "Ag", "Ag", "Ag", "Ag", "Ag"], "cell": [[5.771406, 0.0, -0.0], [2.885703, 4.998184, -0.0], [0.0, -0.0, 14.136999]], "positions": [[0.0, 0.0, 0.0], [1.442851, 2.499092, -0.0], [2.885703, 0.0, -0.0], [4.328554, 2.499092, -0.0], [1.442851, 0.833031, 2.356166], [2.885703, 3.332123, 2.356166], [4.328554, 0.833031, 2.356166], [5.771406, 3.332123, 2.356166], [2.885703, 1.666061, 4.712333], [4.328554, 4.165153, 4.712333], [5.771406, 1.666061, 4.712333], [7.214257, 4.165153, 4.712333], [4.328554, 2.499092, 7.068499], [2.885703, -0.0, 7.068499], [1.442851, 2.499092, 7.068499], [0.0, -0.0, 7.068499], [5.771406, 3.332123, 9.424666], [4.328554, 0.833031, 9.424666], [2.885703, 3.332123, 9.424666], [1.442851, 0.833031, 9.424666], [7.214257, 4.165153, 11.780832], [5.771406, 1.666061, 11.780832], [4.328554, 4.165153, 11.780832], [2.885703, 1.666061, 11.780832]]}, "relaxed_by_dft_angstrom": {"symbols": ["Ni", "Ag", "Ag", "Ag", "Ag", "Ag", "Ag", "Ag", "Ag", "Ag", "Ag", "Ag", "Ag", "Ag", "Ag", "Ag", "Ag", "Ag", "Ag", "Ag", "Ag", "Ag", "Ag", "Ag"], "cell": [[5.771406, 0.0, 0.0], [2.885703, 4.998184, 0.0], [0.0, 0.0, 14.136999]], "positions": [[-0.0, 0.0, -0.0], [1.442851, 2.499092, -0.0], [2.885703, 0.0, -0.0], [4.328554, 2.499092, -0.0], [1.419368, 0.819473, 2.28367], [2.885703, 3.359238, 2.28367], [4.352037, 0.819473, 2.28367], [5.771406, 3.332123, 2.355435], [2.885703, 1.666061, 4.659925], [4.325359, 4.166998, 4.693112], [5.771406, 1.662372, 4.693112], [7.217452, 4.166998, 4.693112], [4.328554, 2.499092, 7.068499], [2.885703, 0.0, 7.068499], [1.442851, 2.499092, 7.068499], [-0.0, 0.0, 7.068499], [5.771406, 3.332123, 9.477074], [4.331749, 0.831186, 9.443887], [2.885703, 3.335812, 9.443887], [1.439656, 0.831186, 9.443887], [7.23774, 4.178711, 11.853329], [5.771406, 1.638946, 11.853329], [4.305071, 4.178711, 11.853329], [2.885703, 1.666061, 11.781563]]}}, {"cell": "close-packed stack, one Ni in layer 1 from a fault", "k_mesh": [15, 15, 5], "energy_eV": -180734.94035318997, "stress_GPa": [[-0.0168, -0.0053, -0.0073], [-0.0053, -0.0229, 0.0042], [-0.0073, 0.0042, -0.146]], "total_site_moment_bohr_magnetons": 0.0, "start_made_by": "the ideal lattice", "start_angstrom": {"symbols": ["Ni", "Ag", "Ag", "Ag", "Ag", "Ag", "Ag", "Ag", "Ag", "Ag", "Ag", "Ag", "Ag", "Ag", "Ag", "Ag", "Ag", "Ag", "Ag", "Ag", "Ag", "Ag", "Ag", "Ag"], "cell": [[5.771406, 0.0, -0.0], [2.885703, 4.998184, -0.0], [-1.442851, 0.833031, 14.136999]], "positions": [[0.0, 0.0, 0.0], [1.442851, 2.499092, -0.0], [2.885703, 0.0, -0.0], [4.328554, 2.499092, -0.0], [1.442851, 0.833031, 2.356166], [2.885703, 3.332123, 2.356166], [4.328554, 0.833031, 2.356166], [5.771406, 3.332123, 2.356166], [2.885703, 1.666061, 4.712333], [4.328554, 4.165153, 4.712333], [5.771406, 1.666061, 4.712333], [7.214257, 4.165153, 4.712333], [4.328554, 2.499092, 7.068499], [5.771406, 4.998184, 7.068499], [1.442851, 2.499092, 7.068499], [2.885703, 4.998184, 7.068499], [5.771406, 3.332123, 9.424666], [4.328554, 0.833031, 9.424666], [2.885703, 3.332123, 9.424666], [1.442851, 0.833031, 9.424666], [1.442851, 4.165153, 11.780832], [0.0, 1.666061, 11.780832], [4.328554, 4.165153, 11.780832], [2.885703, 1.666061, 11.780832]]}, "relaxed_by_dft_angstrom": {"symbols": ["Ni", "Ag", "Ag", "Ag", "Ag", "Ag", "Ag", "Ag", "Ag", "Ag", "Ag", "Ag", "Ag", "Ag", "Ag", "Ag", "Ag", "Ag", "Ag", "Ag", "Ag", "Ag", "Ag", "Ag"], "cell": [[5.771406, 0.0, 0.0], [2.885703, 4.998184, 0.0], [-1.442851, 0.833031, 14.136999]], "positions": [[0.000668, -0.000386, 0.011085], [1.434935, 2.503662, 0.003781], [2.885556, -0.009285, 0.002926], [4.336522, 2.503862, 0.002926], [1.420549, 0.819371, 2.288624], [2.886381, 3.358267, 2.288624], [4.351895, 0.819555, 2.286267], [5.771243, 3.332216, 2.361762], [2.886513, 1.665594, 4.6588], [4.325424, 4.16696, 4.698234], [5.771001, 1.661617, 4.694087], [7.217904, 4.167726, 4.694087], [4.326674, 2.497075, 7.066307], [5.772212, 5.00082, 7.066307], [1.444908, 2.497904, 7.059952], [2.885004, 4.998587, 7.072826], [5.776892, 3.328955, 9.443138], [4.328156, 0.83326, 9.449197], [2.879515, 3.328854, 9.445939], [1.442589, 0.840024, 9.445939], [1.441885, 4.190584, 11.850149], [-0.022507, 1.654183, 11.850149], [4.328697, 4.165071, 11.779678], [2.907062, 1.65373, 11.849201]]}}, {"cell": "close-packed stack, one Ni in layer 2 from a fault", "k_mesh": [15, 15, 5], "energy_eV": -180734.95949393912, "stress_GPa": [[-0.008, -0.0082, -0.0065], [-0.0082, -0.0174, 0.0037], [-0.0065, 0.0037, -0.0965]], "total_site_moment_bohr_magnetons": 0.0, "start_made_by": "the ideal lattice", "start_angstrom": {"symbols": ["Ag", "Ag", "Ag", "Ag", "Ni", "Ag", "Ag", "Ag", "Ag", "Ag", "Ag", "Ag", "Ag", "Ag", "Ag", "Ag", "Ag", "Ag", "Ag", "Ag", "Ag", "Ag", "Ag", "Ag"], "cell": [[5.771406, 0.0, -0.0], [2.885703, 4.998184, -0.0], [-1.442851, 0.833031, 14.136999]], "positions": [[0.0, 0.0, 0.0], [1.442851, 2.499092, -0.0], [2.885703, 0.0, -0.0], [4.328554, 2.499092, -0.0], [1.442851, 0.833031, 2.356166], [2.885703, 3.332123, 2.356166], [4.328554, 0.833031, 2.356166], [5.771406, 3.332123, 2.356166], [2.885703, 1.666061, 4.712333], [4.328554, 4.165153, 4.712333], [5.771406, 1.666061, 4.712333], [7.214257, 4.165153, 4.712333], [4.328554, 2.499092, 7.068499], [5.771406, 4.998184, 7.068499], [1.442851, 2.499092, 7.068499], [2.885703, 4.998184, 7.068499], [5.771406, 3.332123, 9.424666], [4.328554, 0.833031, 9.424666], [2.885703, 3.332123, 9.424666], [1.442851, 0.833031, 9.424666], [1.442851, 4.165153, 11.780832], [0.0, 1.666061, 11.780832], [4.328554, 4.165153, 11.780832], [2.885703, 1.666061, 11.780832]]}, "relaxed_by_dft_angstrom": {"symbols": ["Ag", "Ag", "Ag", "Ag", "Ni", "Ag", "Ag", "Ag", "Ag", "Ag", "Ag", "Ag", "Ag", "Ag", "Ag", "Ag", "Ag", "Ag", "Ag", "Ag", "Ag", "Ag", "Ag", "Ag"], "cell": [[5.771406, 0.0, 0.0], [2.885703, 4.998184, 0.0], [-1.442851, 0.833031, 14.136999]], "positions": [[0.022231, 0.013119, 0.075188], [1.442605, 2.473279, 0.075188], [2.863034, 0.013088, 0.076342], [4.328276, 2.499252, 0.007206], [1.44291, 0.832996, 2.367991], [2.885212, 3.332406, 2.360767], [4.328553, 0.83263, 2.360899], [5.771752, 3.332324, 2.360899], [2.862466, 1.652591, 4.640797], [4.328602, 4.192013, 4.640797], [5.794401, 1.652785, 4.640425], [7.2139, 4.16536, 4.712684], [4.32844, 2.499158, 7.01229], [5.768006, 5.000147, 7.048804], [1.443242, 2.495131, 7.047155], [2.889328, 4.999826, 7.047155], [5.769359, 3.329867, 9.416788], [4.329484, 0.835931, 9.416788], [2.887927, 3.330839, 9.420681], [1.442104, 0.833462, 9.4238], [1.437344, 4.168333, 11.800958], [0.000126, 1.665989, 11.806514], [4.334518, 4.168415, 11.804934], [2.88586, 1.659266, 11.804934]]}}, {"cell": "close-packed stack, one Ni in layer 3 from a fault", "k_mesh": [15, 15, 5], "energy_eV": -180734.97000350239, "stress_GPa": [[-0.0113, -0.0083, -0.0073], [-0.0083, -0.0209, 0.0042], [-0.0073, 0.0042, -0.0556]], "total_site_moment_bohr_magnetons": 0.0, "start_made_by": "the ideal lattice", "start_angstrom": {"symbols": ["Ag", "Ag", "Ag", "Ag", "Ag", "Ag", "Ag", "Ag", "Ni", "Ag", "Ag", "Ag", "Ag", "Ag", "Ag", "Ag", "Ag", "Ag", "Ag", "Ag", "Ag", "Ag", "Ag", "Ag"], "cell": [[5.771406, 0.0, -0.0], [2.885703, 4.998184, -0.0], [-1.442851, 0.833031, 14.136999]], "positions": [[0.0, 0.0, 0.0], [1.442851, 2.499092, -0.0], [2.885703, 0.0, -0.0], [4.328554, 2.499092, -0.0], [1.442851, 0.833031, 2.356166], [2.885703, 3.332123, 2.356166], [4.328554, 0.833031, 2.356166], [5.771406, 3.332123, 2.356166], [2.885703, 1.666061, 4.712333], [4.328554, 4.165153, 4.712333], [5.771406, 1.666061, 4.712333], [7.214257, 4.165153, 4.712333], [4.328554, 2.499092, 7.068499], [5.771406, 4.998184, 7.068499], [1.442851, 2.499092, 7.068499], [2.885703, 4.998184, 7.068499], [5.771406, 3.332123, 9.424666], [4.328554, 0.833031, 9.424666], [2.885703, 3.332123, 9.424666], [1.442851, 0.833031, 9.424666], [1.442851, 4.165153, 11.780832], [0.0, 1.666061, 11.780832], [4.328554, 4.165153, 11.780832], [2.885703, 1.666061, 11.780832]]}, "relaxed_by_dft_angstrom": {"symbols": ["Ag", "Ag", "Ag", "Ag", "Ag", "Ag", "Ag", "Ag", "Ni", "Ag", "Ag", "Ag", "Ag", "Ag", "Ag", "Ag", "Ag", "Ag", "Ag", "Ag", "Ag", "Ag", "Ag", "Ag"], "cell": [[5.771406, 0.0, 0.0], [2.885703, 4.998184, 0.0], [-1.442851, 0.833031, 14.136999]], "positions": [[9.2e-05, -5.3e-05, 0.05808], [1.445247, 2.497708, 0.020001], [2.885068, 0.002827, 0.022074], [4.325789, 2.498228, 0.022074], [1.466708, 0.846892, 2.432821], [2.885627, 3.304531, 2.432821], [4.304797, 0.846747, 2.433187], [5.771749, 3.331925, 2.361533], [2.885653, 1.66609, 4.714751], [4.328438, 4.165221, 4.713979], [5.771243, 1.666083, 4.713623], [7.214157, 4.165284, 4.713623], [4.304788, 2.485098, 6.995189], [5.771642, 5.025763, 6.995189], [1.466499, 2.485439, 6.994283], [2.885113, 4.998525, 7.066089], [5.771723, 3.331939, 9.365015], [4.325407, 0.834848, 9.404507], [2.885341, 3.32806, 9.400432], [1.446189, 0.835375, 9.400432], [1.441289, 4.165105, 11.777773], [-0.000739, 1.667439, 11.777773], [4.33077, 4.163874, 11.770405], [2.887088, 1.665262, 11.784331]]}}], "run_times": ["r²SCAN equation of state in the DFT code (1 atoms): 14 s on 16 vCPUs (Intel Xeon).", "vibrations with the learned potential PET-OMat (108 atoms): 63 s on 16 vCPUs (Intel Xeon).", "search for sites, and vibrations, with the learned potential PET-OMat (108 atoms): 104 s on 16 vCPUs (AMD EPYC).", "r²SCAN relaxation, 4 runs (24 to 108 atoms): 33 to 124 s each on 16 vCPUs (AMD EPYC).", "r²SCAN relaxation, 4 runs (24 atoms): 87 to 1,006 s each on 60 vCPUs (AMD EPYC, Intel Xeon).", "search for states of lower symmetry with the learned potential PET-OMat (24 atoms): 23 s on 16 vCPUs (AMD EPYC)."]}